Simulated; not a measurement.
{"material": "amorphous Hf₆₆Si₃₄ oxide", "nominal_atomic_percent": {"Hf": 22.0, "O": 66.67, "Si": 11.33}, "how_its_cells_were_made": "The learned potential PET-MAD-S 1.6 cooled 6 melts of about 100 atoms (starting temperature 4000 to 4400 K) at 88 to 97 K/ps, with its pressure corrected to DFT's, to 45% of their starting temperature, and then to 300 K in a few ps. VASP, in r²SCAN+rVV10 without spin, then relaxed each glass's atoms and volume at 0 K. Springs kept the hot anions from pairing. So fast a quench leaves more disorder than a real glass has, and the composition may really crystallise or unmix.", "cell": "Number 1 of 6. One cell's values scatter about the glass's.", "atoms_in_the_cell": {"Hf": 22, "O": 66, "Si": 11}, "structure": {"method": "A learned potential's quench, last relaxed in r²SCAN+rVV10 by our DFT code.", "cubic_cell_side_angstrom": 10.85, "positions_angstrom": {"Hf": [[10.1, 9.55, 7.09], [1.63, 7.48, 0.56], [9.22, 2.14, 0.37], [10.23, 4.89, 5.93], [6.72, 1.6, 2.38], [2.57, 6.8, 6.09], [1.59, 2.91, 9.54], [1.38, 3.82, 2.35], [4.26, 9.56, 2.47], [9.09, 9.46, 10.27], [5.86, 8.14, 5.27], [9.47, 1.73, 7.99], [7.34, 8.89, 2.22], [5.06, 5.17, 6.85], [8.86, 4.04, 2.87], [7.53, 6.8, 8.54], [3.38, 1.5, 1.06], [4.96, 4.32, 3.17], [5.75, 9.67, 10.29], [7.35, 3.29, 5.88], [6.36, 2.7, 9.25], [10.74, 6.28, 8.77]], "O": [[1.69, 6.93, 4.37], [6.42, 6.84, 6.89], [10.34, 3.55, 1.33], [3.02, 4.32, 3.3], [4.83, 2.52, 2.21], [7.51, 10.2, 0.42], [4.48, 6.54, 5.35], [1.46, 5.97, 1.94], [1.96, 2.51, 7.61], [9.83, 8.2, 8.62], [0.46, 10.14, 2.84], [4.24, 8.67, 9.4], [9.19, 5.93, 7.39], [7.32, 8.69, 9.2], [6.92, 3.58, 3.07], [10.45, 8.9, 5.24], [8.5, 5.5, 1.65], [0.9, 10.46, 7.5], [10.73, 1.98, 9.61], [9.37, 3.23, 6.7], [6.87, 9.83, 6.04], [10.71, 5.1, 3.67], [8.54, 7.87, 0.74], [6.1, 6.3, 9.85], [7.18, 1.5, 4.8], [3.36, 0.52, 3.02], [2.28, 3.26, 0.66], [7.36, 1.56, 7.26], [1.81, 7.48, 9.36], [6.89, 7.65, 3.73], [2.68, 8.63, 1.69], [0.77, 6.21, 6.88], [8.72, 2.02, 2.41], [5.27, 5.47, 1.59], [8.78, 5.79, 9.84], [10.5, 7.67, 2.91], [9.19, 0.32, 6.21], [5.15, 3.98, 10.23], [5.64, 4.15, 5.21], [6.74, 4.21, 7.67], [0.88, 3.67, 5.56], [4.77, 2.59, 7.84], [9.24, 10.69, 8.7], [2.6, 8.69, 6.63], [9.9, 0.26, 0.66], [1.95, 0.01, 5.18], [1.66, 0.54, 0.82], [3.63, 6.32, 10.58], [5.56, 0.65, 9.16], [3.53, 0.15, 7.41], [0.91, 4.67, 9.2], [5.56, 8.53, 1.19], [3.12, 2.25, 5.19], [4.4, 9.01, 4.33], [10.69, 6.56, 0.11], [3.12, 4.62, 6.41], [0.29, 9.09, 0.34], [3.79, 6.46, 7.92], [6.25, 10.52, 2.83], [3.25, 1.59, 9.75], [1.37, 2.04, 3.25], [8.52, 4.59, 4.82], [8.83, 9.68, 3.25], [7.09, 2.09, 0.43], [4.6, 0.01, 0.72], [8.41, 2.71, 9.35]], "Si": [[2.29, 10.26, 6.66], [5.09, 5.49, 10.84], [9.11, 6.37, 0.47], [3.45, 7.3, 9.23], [0.46, 10.45, 1.24], [4.16, 1.22, 8.43], [2.3, 3.25, 6.2], [7.55, 0.43, 6.0], [10.28, 9.15, 3.65], [0.67, 6.48, 3.27], [2.41, 1.19, 4.17]]}}, "density": {"method": "The volume that VASP's r²SCAN+rVV10 gave after the learned potential's quench.", "known_error": "It was 4% from the measured density (root mean square) in 45 oxide glasses and dense films.", "g_per_cm3": 6.88}, "thermal_conductivity": {"method": "Calculated by the harmonic theory of Allen and Feldman, in r²SCAN+rVV10 without spin, by our plane-wave PAW DFT code. That relaxed the cell's atoms again at its volume, to 0.003 eV/Å, and found its force constants by perturbation theory, at 500 eV and Γ. They were interpolated to 4×4×4 wavevectors, with the long-ranged forces of the Born charges. A mode's diffusivity sums its couplings to the others by the heat flux, and we gave that sum's delta function a Gaussian's standard deviation of 1.3 meV, which is four spacings of the lower half of the modes. The modes have Bose–Einstein statistics, and the structure is frozen at every temperature. Anharmonicity, the long free paths of sound waves, any electrons' heat and a film's interfaces are left out.", "known_error": "It usually reads low, and it failed its check on films. For about 55 bulk oxide glasses at room temperature, it gave a median 0.8 of the measured value, and 0.65 to 1.1 for eight in ten. About a quarter of those were measured as diffusivities, which we multiplied by our own heat capacities. For 19 oxide and nitride films the median was 0.8 too, but that range was 0.5 to 1.6, and it predicted the changes between one laboratory's films no better than assuming none. In–Zn and In–Ga–Zn oxides read 0.45 to 0.75, and no oxide of Hf or Zr could be checked. Other temperatures are nearly unchecked, and the cold values can be much lower still, as Si₃N₄'s was at 100 K.", "cautions": ["Some of these results are doubtful; see the notes after them."], "at_300_k_w_per_m_k": 0.663, "along_x_y_and_z_at_300_k_w_per_m_k": [0.673, 0.641, 0.674], "by_temperature_w_per_m_k": {"100 K": 0.347, "150 K": 0.463, "200 K": 0.549, "250 K": 0.614, "300 K": 0.663, "400 K": 0.727, "500 K": 0.766, "600 K": 0.79}, "notes_on_the_results": {"cautions": ["In this cell, some interpolated modes away from Γ are imaginary, and are left out."]}}, "dielectric_response": {"method": "Perturbation theory in r²SCAN+rVV10 by our DFT code, on a shifted 2×2×2 mesh, with the ions' part from the harmonic modes at Γ. One soft mode can dominate that part in a cell.", "known_error": "These weren't themselves checked against measurements. In 356 oxide cells both constants were a median 2% above those of a method in VASP, whose static constant erred by about 25% against measured oxides. That one was 1.6 to 1.8 times too high for five of nine films with much La or Zr, and only 0.4 to 0.6 of the four highest measured constants, those of Nb₂O₅, SrTa₂O₆, LaLuO₃ and a bismuth borate.", "electronic_dielectric_constant": 3.55, "static_dielectric_constant": 12.0, "mean_born_charges_e": {"Hf": 4.78, "O": -2.19, "Si": 3.6}}, "run_times": ["r²SCAN+rVV10 relaxation, perturbation theory with a field and Allen–Feldman sums in our DFT code (99 atoms): 757 s on 16 vCPUs (AMD EPYC)."]}